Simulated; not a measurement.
{"property": "adsorption energy", "adsorbate": "SiH3(NEt2)", "adsorbate_name": "(diethylamino)silane", "adsorbate_formula": "C4H13NSi", "surface": "α-quartz SiO₂(0001) with 9.7 geminal silanols per nm²", "series": ["Adsorption of the monoaminosilanes on α-quartz SiO₂(0001) with 9.7 geminal silanols per nm², changing the amino group", "Adsorption of SiH3(NEt2) on hydroxylated SiO₂, changing its form and face"], "definition": "The energy of the slab with one adsorbate, less those of the relaxed clean slab and the free adsorbate, so that a negative one means binding. It has no zero-point, thermal or spin–orbit term.", "method": "Plane-wave PAW DFT, with a dipole correction and Gaussian smearing of 0.01 eV, extrapolated to none. r²SCAN+rVV10 relaxed the slabs at a cutoff of 570 eV with the Γ point. rev-vdW-DF2, RPBE-D3, HSE06-D3 and ωB97M-V are self-consistent single points on those structures, at 510 eV (570 for ωB97M-V). D3 is the dftd3 library's, with zero damping for RPBE and Becke–Johnson damping for HSE06. The free adsorbate is in a box, at Γ, relaxed from a conformer that the learned potential OrbMol chose. The DFT code's cutoffs are the middle of a smooth edge, and its single points have its search for lower electronic states. The slab's runs have no spin, and that with the adsorbate was tested for a magnetic state.", "slab": "The slab was cut from the bulk crystal, with five planes of Si. Its lowest layers are held at the bulk's places, and their cut bonds are capped with OH. Its top was annealed with the learned potential PET-MAD-S 1.6, and r²SCAN+rVV10 then chose among several forms. Its cell has 35 Si, 84 O and 28 H, and one adsorbate on one side, which is 0.70 per nm².", "search": "The learned potential PET-MAD with D3 and another learned potential proposed poses from 240 starts and 48 further moves. DFT took a few steps in 10 trials, and went on to relax 4. The search was for the whole molecule, and didn't look for its reactions, whose products may lie much lower. Starts were put in contact, so a barrier may lie between the gas and a structure here.", "known_errors": "Against 14 measured energies of small molecules on hydroxylated silica, r²SCAN+rVV10 failed our check. It missed them by 0.51 eV on average (95% of their mean), mostly binding too strongly, and changes between like cases by 0.30 eV (326%). The other methods' errors in the energies were 83% in rev-vdW-DF2, 78% in RPBE-D3, 101% in HSE06-D3 and 93% in ωB97M-V. All but one of those cases set a powder against the best site of a small patch of glass, which has deep hollows and strained Si. They leave out additions across a Si–O bond, by a rule made after the first results. On quartz, the one crystal, r²SCAN+rVV10's error was 5%. None of those adsorbates had Si. In 76 adsorptions of molecules on silicon and, less often, its oxide and nitride, mostly weak ones, the mean differences from our values corrected to CCSD(T) were 8% (0.05 eV) for r²SCAN+rVV10, 10% for rev-vdW-DF2, 12% for ωB97M-V, 15% for RPBE-D3 and 17% for HSE06-D3. In 70 random cases, two searches that were at least as thorough as this one differed by over 0.05 eV in five (by up to 1.2 eV, or about 50%), and in a sixth only one of them found a minimum with the molecule whole. So a lower structure is missed in a few per cent or more. In 25 cases, 1.3 to 2 times the area moved the energy by 0.02 eV on average (1%), and 0.19 at most. In 27 cases on nine crystalline faces, a slab half as thick again moved it by 0.01 eV on average (1%) and 0.08 at most, but on rutile TiO₂(110) the thickness moved it by up to 0.3 eV (12%).", "adsorption_energy_eV": {"r²SCAN+rVV10": -0.7, "rev-vdW-DF2": -0.65, "RPBE-D3": -0.62, "HSE06-D3": -0.68, "ωB97M-V": -0.64}, "agreement": "The 5 functionals agree on the sign. They span 0.08 eV, or 11% of r²SCAN+rVV10's value.", "log10_of_the_desorption_rate_per_s": {"about": "Only an estimate, which takes the binding energy for the barrier. Its prefactor of 1e16 per second is assumed, and could be off by two or three powers of ten. Each 0.1 eV of error in the energy is about another, and r²SCAN+rVV10 mostly binds too strongly, so the true rate is probably higher, and may lie outside the range. A reaction may come first.", "150 °C": {"r²SCAN+rVV10": 8, "range_over_the_functionals": [8, 9]}, "300 °C": {"r²SCAN+rVV10": 10, "range_over_the_functionals": [10, 11]}}, "in_r²SCAN+rVV10": {"geometry": {"about": "A bond here is a distance within 0.4 Å of the sum of two covalent radii, or 0.3 Å with H.", "binding": "No atom of it is within bonding distance of the surface. It accepts 1 hydrogen bond.", "hydrogen_bonds_ang": [{"surface O–H···N": 1.6}], "height_of_its_lowest_C_over_the_outermost_O_ang": 2.23, "its_most_changed_bonds_free_and_adsorbed_ang": {"Si–N": [[1.716, 1.757]], "C–N": [[1.46, 1.485], [1.459, 1.483]]}, "largest_move_in_the_slab_but_for_H_ang": {"O": 0.27}, "shortest_distance_to_its_periodic_images_ang": 7.15}, "parts_of_the_energy_eV": {"straining_the_slab": 0.37, "straining_the_adsorbate": 0.09, "joining_the_two_in_those_shapes": -1.16}, "rVV10's_term_within_the_whole_eV": -0.34, "bader_charges_e": {"net_on_the_adsorbate's_atoms": 0.1, "at_its_closest_bonds_before_and_after": {"surface H (which had bonds to 1 O)": [0.64, 0.63], "adsorbate N (which had bonds to 2 C and 1 Si)": [-1.54, -1.5]}}, "dipole_of_the_free_adsorbate_debye": 1.23, "shift_of_the_vacuum_level_on_adsorption_eV": -0.57, "other_relaxed_structures": [{"binding": "No atom of it is within bonding distance of the surface. It accepts 1 hydrogen bond.", "energy_from_the_same_zero_eV": -0.67}], "structure": {"about": "In Å, from the slab's nearest atom, with z along the outward normal.", "cell_ang": [[12.878, 0.0, 0.0], [-6.439, 11.153, 0.0], [0.0, 0.0, 30.0]], "adsorbate": ["Si 0.83 -0.17 2.46", "H 0.50 -0.32 3.90", "H 1.31 1.21 2.23", "H 1.87 -1.15 2.07", "C -1.64 1.79 1.25", "C -1.77 0.35 1.71", "N -0.56 -0.46 1.42", "C -0.87 -1.88 1.16", "C -1.50 -2.63 2.32", "H -2.55 2.34 1.48", "H -1.49 1.83 0.16", "H -0.80 2.31 1.72", "H -2.01 0.32 2.79", "H -2.60 -0.11 1.19", "H 0.06 -2.37 0.86", "H -1.54 -1.91 0.30", "H -2.45 -2.19 2.62", "H -1.71 -3.66 2.03", "H -0.84 -2.65 3.19"], "nearest_atoms_of_the_slab": ["H 0.00 0.00 0.00", "H -3.41 -1.28 -1.17", "H 1.45 -2.85 -1.10", "H 0.65 1.94 -1.05", "O -2.98 -0.41 -1.25", "O 0.43 0.32 -0.88", "O -3.57 -3.07 -0.95", "O -2.27 1.75 -2.45", "O 1.85 -1.96 -1.20", "O -1.35 -2.97 -2.42", "O 0.98 2.86 -1.21", "H 0.14 -4.77 -1.00", "O 1.09 -4.58 -0.96", "Si -3.57 0.89 -1.98", "O -4.45 1.85 -0.98", "H -1.68 4.78 -0.95", "Si -2.59 -3.90 -1.96", "H -4.08 3.55 -1.08", "O -0.73 4.97 -0.94", "Si 1.17 -0.68 -1.92", "Si 0.20 4.07 -1.94", "H -4.52 -3.29 -0.99", "O -1.83 -5.15 -1.25", "O -3.68 4.43 -1.23", "H 3.84 -1.61 -0.95", "H -5.41 1.66 -0.97"]}}, "orbital_levels_from_the_vacuum_eV": {"about": "A thin slab's edges differ from a thick crystal's, and may be those of either face. An empty level within 1.2 eV of the vacuum is left out.", "r²SCAN+rVV10": {"clean_slab_over_the_whole_zone": {"highest_filled": -8.37, "lowest_empty": -1.91}, "free_adsorbate": {"highest_filled": -5.28}, "with_the_adsorbate_on_the_mesh": {"highest_filled": -6.26, "lowest_empty": -1.35, "shares_of_those_on_the_adsorbate": [0.82, 0.03]}}, "HSE06": {"clean_slab_over_the_whole_zone": {"highest_filled": -9.29, "lowest_empty": -1.64}, "free_adsorbate": {"highest_filled": -5.97}, "with_the_adsorbate_on_the_mesh": {"highest_filled": -6.93, "shares_of_those_on_the_adsorbate": [0.83]}}}, "runs_below": "They are those on the slab with its adsorbate, and any that ran out of memory. The references' had like inputs, and are left out with their warnings. The first steps were stopped after six on purpose, which the DFT code can call a failure.", "run_times": ["relaxations with a learned potential, and not DFT (166 atoms): 44 s on one shared H100.", "search for poses with the learned potential PET-MAD-S 1.6.0 and D3 (166 atoms): 2,072 s on 16 vCPUs (AMD EPYC).", "r²SCAN+rVV10 first steps from several poses in the DFT code, 3 runs (166 atoms): 202 to 979 s each on 8 vCPUs (AMD EPYC, Intel Xeon).", "r²SCAN+rVV10 relaxation, 4 runs (166 atoms): 195 to 1,232 s each on 8 vCPUs (AMD EPYC, Intel Xeon).", "r²SCAN+rVV10 single point, 2 runs (166 atoms): 174 to 185 s each on 8 vCPUs (AMD EPYC).", "rev-vdW-DF2 and RPBE single points (166 atoms): 43 s on 8 vCPUs (AMD EPYC).", "HSE06 single point (166 atoms): 821 s on 8 vCPUs (Intel Xeon).", "run in the DFT code that needed more memory: 333 s on 8 vCPUs (AMD EPYC).", "ωB97M-V single point (166 atoms): 540 s on 16 vCPUs (Intel Xeon)."]}